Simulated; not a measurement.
{"formula": "CsTlCoCl4", "space_group": "P2_1/m", "property": "orbital make-up of the electronic states", "method": {"name": "r²SCAN+U+rVV10 (U = 2.3 eV on Co), with Löwdin's projections of the states", "program": "our DFT code", "known_error": "In our tests on eleven compounds of Cr to Ni, VASP's U, which acts on other orbitals than our DFT code's, gave the d states 1 to 9 points more of the valence edge, in one made the lowest empty state another band's, and moved the d states' centre up by up to 0.4 eV and the anion's p down by up to 0.6 in the five where those were compared, while another choice of orbitals often changes a share by 10 to 60% of itself."}, "notes": ["Our DFT code projects the states on free atoms' orbitals, made orthogonal by Löwdin's method, and our own script averages over energy, so counts and shares are approximate.", "A shell's centre is the mean energy of the middle 80% of its filled states, over all its element's atoms, and its marks are the means around their 10% and 90% points. Its count includes its share of the bonds, so a formally empty shell has one too.", "Energies are from the valence-band top, and states are counted down to −12 eV, or −17 for Cs 5p, Tl 6s, Tl 6p and Cl 3p. A shell may have gaps between its marks, so its centre is a mean and needn't be a level. Weight in a distant band can pull a mark far out, and the centre too.", "The U lowers the filled states of the shell that it acts on and raises the empty ones, so these figures depend on its size.", "The shares of the highest filled and the lowest empty state are means over any states that are degenerate with them. Those within 0.3 eV can differ, since a flatter band nearby can outweigh that state.", "The rest of the states lies in shells that aren't named, such as most elements' outer s, or in no orbital, as between the atoms. Most metals' empty p shells aren't projected on, so their neighbours' counts and shares take in part of that weight.", "The empty d shell of Cs isn't projected on, so the other atoms' shares take in part of that weight.", "These states are calculated without spin–orbit coupling, which would split Cs 5p and Tl 6p.", "The remaining notes are on the crystal's structure and ground state.", "In our tests on five chlorides and bromides, the gap in r²SCAN with a U was up to 1.5 eV too narrow.", "r²SCAN+U+rVV10 can choose the wrong magnetic order, or give one to a crystal that really has none."], "caution": "The crystal's structure or ground state is in some doubt; see the notes after the results.", "structure": {"cell": {"a": 6.4, "b": 7.083, "c": 9.514, "beta": 105.34}, "sites": [["Cs", "2e", 0.256, 0.25, 0.4001], ["Tl", "2e", 0.6645, 0.25, 0.9799], ["Co", "2e", 0.1138, 0.25, 0.7843], ["Cl", "2e", 0.1694, 0.25, 0.0323], ["Cl", "2e", 0.7595, 0.25, 0.6633], ["Cl", "4f", 0.2765, -0.0103, 0.7253]], "relaxed_in": "r²SCAN+U+rVV10 (U = 2.3 eV on Co)", "starting_structure": "a calculated one from the Alexandria database"}, "values": {"filled_shells": {"Cs 5p": {"electrons_per_atom": 6.0, "centre_eV": -6.71, "lower_mark_eV": -6.8, "upper_mark_eV": -6.4}, "Tl 6s": {"electrons_per_atom": 1.9, "centre_eV": -3.18, "lower_mark_eV": -4.8, "upper_mark_eV": -0.5}, "Tl 6p": {"electrons_per_atom": 0.8, "centre_eV": null, "lower_mark_eV": null, "upper_mark_eV": -1.3}, "Co 3d": {"electrons_per_atom": 7.2, "centre_eV": -3.03, "lower_mark_eV": -4.8, "upper_mark_eV": -0.6}, "Cl 3p": {"electrons_per_atom": 5.6, "centre_eV": -1.99, "lower_mark_eV": -3.9, "upper_mark_eV": -0.7}}, "shares_within_0.3_eV_of_the_valence_band_top_percent": {"Cl 3p": 56, "Co 3d": 27, "Tl 6s": 15, "Tl 6p": 1, "the rest": 1}, "shares_within_0.3_eV_of_the_conduction_band_bottom_percent": {"Co 3d": 82, "Cl 3p": 11, "Tl 6p": 2, "the rest": 6}, "shares_of_the_highest_filled_state_percent": {"Cl 3p": 61, "Tl 6s": 20, "Co 3d": 17, "Tl 6p": 1, "the rest": 1}, "shares_of_the_lowest_empty_state_percent": {"Co 3d": 78, "Cl 3p": 10, "Tl 6p": 5, "the rest": 7}}, "ground_state": {"method": "r²SCAN+U+rVV10", "program": "our DFT code", "energy_above_hull_meV_per_atom": 13, "magnetic_order": "antiferromagnetic"}, "notes_on_the_results": {"notes": ["Part of Tl 6p lies far down, among the s bands, which pull its lower mark down to −14.5 eV, and can pull its centre too, which comes out at −4.76 eV, so neither is given as a value.", "The highest energy at which Cs 5p holds most of the states is −6.54 eV, and the next band begins 1.50 eV above that.", "The remaining notes are on the crystal's structure and ground state.", "The electrons with a U may settle in several states, and this is the lowest that a search found in this cell."]}, "run_times": {"this_property": ["Our DFT code, r²SCAN+U+rVV10 single point with density of states (28 atoms, 3×3×3 k-mesh, 6×6×6 k-mesh for the density of states, spin-polarised): 7.6 min on 16 vCPUs (Intel Xeon)."]}}